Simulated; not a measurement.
{"formula": "Sr2NiZn2", "space_group": "C2/m", "property": "orbital make-up of the electronic states", "method": {"name": "r²SCAN, with Löwdin's projections of the states", "program": "our DFT code", "known_error": "In our tests on 61 crystals, our DFT code and VASP agreed within 0.05 eV on a centre and 1 point on a share nine times in ten, but another choice of orbitals often changes a share by 10 to 60% of itself, and typically moves a centre by 0.1 eV, or by 0.3 for an early metal's d and 0.7 for a metal's p."}, "notes": ["Our DFT code projects the states on free atoms' orbitals, made orthogonal by Löwdin's method, and our own script averages over energy, so counts and shares are approximate.", "A shell's centre is the mean energy of the middle 80% of its filled states, over all its element's atoms, and its marks are the means around their 10% and 90% points. Its count includes its share of the bonds, so a formally empty shell has one too.", "In our tests against measurement (in arXiv:1505.05245 and arXiv:2007.11150), r²SCAN put the d states of Zn and Cd 1.6 to 3.2 eV too high.", "Energies are from the Fermi level, and states are counted down to −12 eV, or −17 for Zn 3d. A shell may have gaps between its marks, so its centre is a mean and needn't be a level. Weight in a distant band can pull a mark far out, and the centre too.", "Densities of states are of both spins, and are converged to about 5%, except beside narrow peaks and in dips. Those at the Fermi level are averaged over about 0.1 eV, so beside a steep edge they take in its tail.", "The empty d shell of Sr is projected on for the shares, and not for the counts.", "The d shell of Sr is wide enough to take in part of the neighbours' states, so its weight at the Fermi level can be too high."], "caution": "Some of these results are doubtful; see the notes after them.", "structure": {"cell": {"a": 11.568, "b": 4.209, "c": 11.557, "beta": 113.74}, "sites": [["Sr", "4i", 0.0942, 0, 0.3883], ["Sr", "4i", 0.2989, 0, 0.8651], ["Ni", "4i", 0.4298, 0, 0.1825], ["Zn", "4i", 0.0389, 0, 0.907], ["Zn", "4i", 0.3807, 0, 0.3666]], "relaxed_in": "r²SCAN", "starting_structure": "a calculated one from the Alexandria database"}, "values": {"filled_shells": {"Ni 3d": {"electrons_per_atom": 9.2, "centre_eV": -1.43, "lower_mark_eV": -1.9, "upper_mark_eV": -1.0}, "Zn 3d": {"electrons_per_atom": 10.0, "centre_eV": -7.37, "lower_mark_eV": -7.5, "upper_mark_eV": -7.2}}, "states_at_the_fermi_level_per_eV_per_atom": 0.68, "mean_states_per_eV_per_atom_in_ranges_from_the_fermi_level": {"−1.5 to 0 eV": 1.1, "−0.3 to 0 eV": 0.61, "0 to 0.3 eV": 0.65, "0 to 1.5 eV": 0.75}, "shares_at_the_fermi_level_percent": {"Sr 4d": 43, "Ni 3d": 14, "the rest": 42}, "states_at_the_fermi_level_per_eV_per_atom_of_its_element": {"Sr 4d": 0.73, "Ni 3d": 0.48, "Zn 3d": 0.008}}, "ground_state": {"method": "r²SCAN", "program": "our DFT code", "energy_above_hull_meV_per_atom": 55, "magnetic_order": "none"}, "notes_on_the_results": {"notes": ["Within 1.5 eV of the Fermi level the density of states, per eV and atom and averaged over about 0.1 eV, is highest (3.32) at −1.35 eV. It stays above half of that from −1.73 to −1.18 eV, which reaches beyond those 1.5 eV. Within 1.5 eV of the Fermi level it is lowest (0.39) at −0.85 eV.", "The rest of the states lies in shells that aren't named, such as most elements' outer s, or in no orbital, as between the atoms. At the Fermi level it is so large that the named shells are a poor description. Most metals' empty p shells aren't projected on, so their neighbours' counts and shares take in part of that weight."]}, "run_times": {"this_property": ["Our DFT code, r²SCAN single point with density of states, 2 runs (10 atoms, 9×9×9 k-mesh, 17×17×17 k-mesh for the density of states): 2.4 min each on 16 vCPUs (AMD EPYC).", "Of these, the runs added for the analysis of the shells (methods run: r²SCAN) used 38 vCPU-minutes.", "Of these, the runs added for the analysis of the Fermi level (methods run: r²SCAN) used 38 vCPU-minutes.", "A calculation may also rest on runs that weren't added for it."]}}